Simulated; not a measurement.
{"formula": "CsRb3Ag2Sb2", "space_group": "Pm", "property": "refractive index and optical absorption", "method": {"name": "r²SCAN+rVV10 by independent particles, moved to HSE06's gap, without excitons, local fields, phonons or spin–orbit coupling", "program": "dft", "known_error": "In our tests on 54 crystals with direct gaps over 1.2 eV, it missed the refractive index measured below the gap by 3% on average, while Abbe numbers were about a quarter too high, and absorption near the edge was often only half the measured."}, "notes": ["If p, d or f levels of Sb form a band edge, spin–orbit coupling mixes them, which can brighten a weak or forbidden transition, though not one that parity forbids, and can shrink the spread between polarisations.", "The onsets share the error of HSE06's gap. In our tests on 80 compounds of Cu or Ag, HSE06 missed the measured gap by 0.35 eV on average, and was usually too narrow.", "The remaining notes are on the crystal's structure and ground state.", "The gap in r²SCAN+rVV10 is typically 20 to 30% too narrow, by our tests."], "caution": "Some of these results are doubtful; see the notes after them.", "structure": {"cell": {"a": 6.72, "b": 6.499, "c": 7.206, "beta": 105.5}, "sites": [["Cs", "1a", 0, 0, 0], ["Rb", "1a", 0.3521, 0, 0.6722], ["Rb", "1b", 0.0716, 0.5, 0.3492], ["Rb", "1b", 0.7258, 0.5, 0.6805], ["Ag", "2c", 0.5415, 0.2506, 0.1774], ["Sb", "1a", 0.7826, 0, 0.441], ["Sb", "1b", 0.296, 0.5, 0.9161]], "relaxed_in": "r²SCAN+rVV10", "starting_structure": "a calculated one from the Open Quantum Materials Database"}, "values": {"refractive_index_at_long_wavelengths": 2.59, "electronic_permittivity": 6.68, "refractive_index_at_589_nm": 3.29, "refractive_index_at_589_nm_by_polarisation": {"at 36° from c": 2.82, "along b": 3.43, "at 52° from a": 3.57}, "birefringence_at_long_wavelengths": 0.398, "birefringence_at_589_nm": 0.748, "abbe_number": null, "onset_of_direct_absorption_at_1_per_μm_eV": 2.08, "onset_above_band_gap_eV": 0.37, "onset_of_direct_absorption_at_10_per_μm_eV": 2.4, "direct_absorption_at_589_nm_per_μm": 1.3, "efficiency_of_an_ideal_solar_cell_0.5_μm_thick_by_direct_absorption_percent": 18.9}, "ground_state": {"method": "r²SCAN+rVV10", "program": "dft", "energy_above_hull_meV_per_atom": 5, "magnetic_order": "none"}, "notes_on_the_results": {"notes": ["Every transition is moved up by 0.32 eV, which makes the least direct gap 1.71 eV, as in HSE06. That is also its band gap, to within 0.02 eV.", "The transition across r²SCAN+rVV10's least direct gap, at Γ, is weak: its Kane energy 2|p|²/m is 0.23 eV, as a mean over polarisations. The first transition at that point whose mean Kane energy is 1 eV or more lies 0.56 eV higher.", "Direct absorption that is under 1 per μm, but can still matter in a thick piece, begins at the least direct gap of 1.71 eV.", "Some polarisation reaches 1 per μm at 1.85 eV, and at 2.23 eV all of them do, a spread of 0.38 eV. The first polarisation lies at 25° from c and the last nearly perpendicular to the ab plane, 48° apart.", "Up to 9 eV, the mean ε₂, smoothed by 0.1 eV, has peaks of 13 at 3.1 eV and 7.4 at 4.5 eV.", "Light of 589 nm lies above the direct gap, so the index there is the real part of a complex one, which we haven't tested and which can change fast with the wavelength. The mean index rises by 0.6693 from 656 to 486 nm, for an Abbe number of 3.4, which doesn't count, since the crystal absorbs at or near those wavelengths.", "Sunlight (AM1.5G) offers 22.4 mA/cm² above the band gap of 1.70 eV, of which a film 500 nm thick on a mirror, with no reflection at its front, absorbs 14.7. With only the radiative loss of a perfect absorber with that gap, a film's efficiency would be 18.9%."]}, "run_times": {"this_property": ["HSE06 single point with band energies (8 atoms, 64 k-points, bands at 2 k-points): 23 s on 16 vCPUs (Intel Xeon).", "r²SCAN+rVV10 single point with independent-particle optics (8 atoms, 60 k-points, 30-point k-mesh for the optics, 104 bands, k·p interpolation between the k-points): 52 s on 4 vCPUs (Intel Xeon).", "r²SCAN+rVV10 single point with independent-particle optics (8 atoms, 60 k-points, 1 k-point for the optics, 15 empty bands): 44 s on 4 vCPUs (Intel Xeon).", "Together these used 13 vCPU-minutes."]}}